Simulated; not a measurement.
{"series": "on α-cristobalite SiO₂(101) with 4.9 single silanols per nm²: first MnL₂ binds at O–H and loses L as HL; and in this step H₂O replaces the grafted group's L with OH, releasing HL, helped by one H₂O from the gas, which passes the proton on", "what_changes": "the ligand L", "about": "These values are gathered from the members' own records, and the series may have further members that aren't given here. A pair of members is compared in the methods that have both. The methods disagree on it if two put it in opposite orders, each by more than any stated margin, and it's otherwise too close to tell if one is within that margin. Signs are counted likewise. A percentage is null where the mean size is within the margin. Agreement between methods doesn't show that they're right.", "quantities": [{"quantity": "the barrier from the lowest earlier minimum on the surface to the saddle, in eV", "methods_and_checks": ["Plane-wave PAW DFT on slabs in the DFT code, with no zero-point terms. A learned potential proposed the structures, r²SCAN+rVV10 converged them, and any other method is a single point on those. This sort of step missed our check against measurements. Against 4 measured apparent activation energies, of silanes with silica's OH and of water with Al–CH₃, with zero-point terms added, r²SCAN+rVV10 was off by 0.27 eV on average (31% of their mean size), and too low in 2. On the same structures the error was 0.26 eV (30%) in HSE06-D3(BJ), 0.28 eV (33%) in rev-vdW-DF2, 0.48 eV (56%) in RPBE. Of 5 differences over 0.3 eV between those cases, r²SCAN+rVV10 had the right sign in 3, and was off by 0.45 eV (55%) on average. One reference was measured in supercritical CO₂, and one is our slope through two measured rates. No barrier of a metal precursor, or on a nitride, was checked. As a rough test of energies, one molecule's ligand exchanges in r²SCAN+rVV10 released this share of a whole cycle's measured heat, which includes the film's condensation: 72% for Al₂O₃. RPBE has no dispersion term, so can put a state that dispersion binds, as it does a large adsorbed molecule, far too high. The methods' agreement is therefore also counted without it."], "members": [{"member": "Cp", "note": "Its own record lists a doubt.", "r²SCAN+rVV10": 1.28, "HSE06-D3(BJ)": 1.37, "rev-vdW-DF2": 1.13, "RPBE": 0.9, "ωB97M-V": 1.6}, {"member": "EtCp", "r²SCAN+rVV10": 1.02, "HSE06-D3(BJ)": 1.15, "rev-vdW-DF2": 0.93, "RPBE": 0.98, "ωB97M-V": 1.33}, {"member": "iPr-amd", "note": "Its own record lists a doubt.", "r²SCAN+rVV10": 0.36, "HSE06-D3(BJ)": 0.4, "rev-vdW-DF2": 0.32, "RPBE": 0.27, "ωB97M-V": 0.49}], "agreement": {"margin": 0.03, "all methods but RPBE": {"on_each_member's_sign": {"agree": 3, "disagree": 0}, "on_each_pair's_order": {"agree": 3, "disagree": 0}}, "all methods": {"on_each_member's_sign": {"agree": 3, "disagree": 0}, "on_each_pair's_order": {"agree": 2, "disagree": 1}}, "HSE06-D3(BJ) against r²SCAN+rVV10": {"on_each_member's_sign": {"agree": 3, "disagree": 0}, "on_each_pair's_order": {"agree": 3, "disagree": 0}, "mean_difference": 0.0867, "mean_absolute_difference_as_percent_of_the_mean_size": 9.8, "mean_absolute_difference_in_changes_between_members_as_percent_of_their_mean_size": 9.8}, "rev-vdW-DF2 against r²SCAN+rVV10": {"on_each_member's_sign": {"agree": 3, "disagree": 0}, "on_each_pair's_order": {"agree": 3, "disagree": 0}, "mean_difference": -0.0933, "mean_absolute_difference_as_percent_of_the_mean_size": 10.5, "mean_absolute_difference_in_changes_between_members_as_percent_of_their_mean_size": 12.0}, "ωB97M-V against r²SCAN+rVV10": {"on_each_member's_sign": {"agree": 3, "disagree": 0}, "on_each_pair's_order": {"agree": 3, "disagree": 0}, "mean_difference": 0.253, "mean_absolute_difference_as_percent_of_the_mean_size": 28.6, "mean_absolute_difference_in_changes_between_members_as_percent_of_their_mean_size": 20.7}, "RPBE against r²SCAN+rVV10": {"on_each_member's_sign": {"agree": 3, "disagree": 0}, "on_each_pair's_order": {"agree": 2, "disagree": 1}, "mean_difference": -0.17, "mean_absolute_difference_as_percent_of_the_mean_size": 19.2, "mean_absolute_difference_in_changes_between_members_as_percent_of_their_mean_size": 37.0}}}, {"quantity": "the largest rise on the whole way from the reactants to the products, any desorption included, in eV", "methods_and_checks": ["Plane-wave PAW DFT on slabs in the DFT code, with no zero-point terms. A learned potential proposed the structures, r²SCAN+rVV10 converged them, and any other method is a single point on those. This sort of step missed our check against measurements. Against 4 measured apparent activation energies, of silanes with silica's OH and of water with Al–CH₃, with zero-point terms added, r²SCAN+rVV10 was off by 0.27 eV on average (31% of their mean size), and too low in 2. On the same structures the error was 0.26 eV (30%) in HSE06-D3(BJ), 0.28 eV (33%) in rev-vdW-DF2, 0.48 eV (56%) in RPBE. Of 5 differences over 0.3 eV between those cases, r²SCAN+rVV10 had the right sign in 3, and was off by 0.45 eV (55%) on average. One reference was measured in supercritical CO₂, and one is our slope through two measured rates. No barrier of a metal precursor, or on a nitride, was checked. As a rough test of energies, one molecule's ligand exchanges in r²SCAN+rVV10 released this share of a whole cycle's measured heat, which includes the film's condensation: 72% for Al₂O₃. RPBE has no dispersion term, so can put a state that dispersion binds, as it does a large adsorbed molecule, far too high. The methods' agreement is therefore also counted without it."], "members": [{"member": "Cp", "note": "Its own record lists a doubt.", "r²SCAN+rVV10": 1.92, "HSE06-D3(BJ)": 1.87, "rev-vdW-DF2": 1.63, "RPBE": 0.9, "ωB97M-V": 1.88}, {"member": "EtCp", "r²SCAN+rVV10": 2.01, "HSE06-D3(BJ)": 1.99, "rev-vdW-DF2": 1.74, "RPBE": 0.98, "ωB97M-V": 1.99}, {"member": "iPr-amd", "note": "Its own record lists a doubt.", "r²SCAN+rVV10": 2.2, "HSE06-D3(BJ)": 2.19, "rev-vdW-DF2": 1.88, "RPBE": 0.48, "ωB97M-V": 2.25}], "agreement": {"margin": 0.03, "all methods but RPBE": {"on_each_member's_sign": {"agree": 3, "disagree": 0}, "on_each_pair's_order": {"agree": 3, "disagree": 0}}, "all methods": {"on_each_member's_sign": {"agree": 3, "disagree": 0}, "on_each_pair's_order": {"agree": 1, "disagree": 2}}, "HSE06-D3(BJ) against r²SCAN+rVV10": {"on_each_member's_sign": {"agree": 3, "disagree": 0}, "on_each_pair's_order": {"agree": 3, "disagree": 0}, "mean_difference": -0.0267, "mean_absolute_difference_as_percent_of_the_mean_size": 1.3, "mean_absolute_difference_in_changes_between_members_as_percent_of_their_mean_size": 14.3}, "rev-vdW-DF2 against r²SCAN+rVV10": {"on_each_member's_sign": {"agree": 3, "disagree": 0}, "on_each_pair's_order": {"agree": 3, "disagree": 0}, "mean_difference": -0.293, "mean_absolute_difference_as_percent_of_the_mean_size": 14.4, "mean_absolute_difference_in_changes_between_members_as_percent_of_their_mean_size": 17.9}, "ωB97M-V against r²SCAN+rVV10": {"on_each_member's_sign": {"agree": 3, "disagree": 0}, "on_each_pair's_order": {"agree": 3, "disagree": 0}, "mean_difference": -0.00333, "mean_absolute_difference_as_percent_of_the_mean_size": 1.8, "mean_absolute_difference_in_changes_between_members_as_percent_of_their_mean_size": 32.1}, "RPBE against r²SCAN+rVV10": {"on_each_member's_sign": {"agree": 3, "disagree": 0}, "on_each_pair's_order": {"agree": 1, "disagree": 2}, "mean_difference": -1.26, "mean_absolute_difference_as_percent_of_the_mean_size": 61.5, "mean_absolute_difference_in_changes_between_members_as_percent_of_their_mean_size": 250.0}}}, {"quantity": "the saddle's energy from the gas, in eV", "methods_and_checks": ["Plane-wave PAW DFT on slabs in the DFT code, with no zero-point terms. A learned potential proposed the structures, r²SCAN+rVV10 converged them, and any other method is a single point on those. This sort of step missed our check against measurements. Against 4 measured apparent activation energies, of silanes with silica's OH and of water with Al–CH₃, with zero-point terms added, r²SCAN+rVV10 was off by 0.27 eV on average (31% of their mean size), and too low in 2. On the same structures the error was 0.26 eV (30%) in HSE06-D3(BJ), 0.28 eV (33%) in rev-vdW-DF2, 0.48 eV (56%) in RPBE. Of 5 differences over 0.3 eV between those cases, r²SCAN+rVV10 had the right sign in 3, and was off by 0.45 eV (55%) on average. One reference was measured in supercritical CO₂, and one is our slope through two measured rates. No barrier of a metal precursor, or on a nitride, was checked. As a rough test of energies, one molecule's ligand exchanges in r²SCAN+rVV10 released this share of a whole cycle's measured heat, which includes the film's condensation: 72% for Al₂O₃. RPBE has no dispersion term, so can put a state that dispersion binds, as it does a large adsorbed molecule, far too high. The methods' agreement is therefore also counted without it."], "members": [{"member": "Cp", "note": "Its own record lists a doubt.", "r²SCAN+rVV10": -0.5, "HSE06-D3(BJ)": -0.3, "rev-vdW-DF2": -0.43, "RPBE": 0.13, "ωB97M-V": -0.07}, {"member": "EtCp", "r²SCAN+rVV10": -0.77, "HSE06-D3(BJ)": -0.52, "rev-vdW-DF2": -0.63, "RPBE": 0.26, "ωB97M-V": -0.35}, {"member": "iPr-amd", "note": "Its own record lists a doubt.", "r²SCAN+rVV10": -1.02, "HSE06-D3(BJ)": -0.84, "rev-vdW-DF2": -0.82, "RPBE": -0.15, "ωB97M-V": -0.88}], "agreement": {"margin": 0.03, "all methods but RPBE": {"on_each_member's_sign": {"agree": 3, "disagree": 0}, "on_each_pair's_order": {"agree": 3, "disagree": 0}}, "all methods": {"on_each_member's_sign": {"agree": 1, "disagree": 2}, "on_each_pair's_order": {"agree": 2, "disagree": 1}}, "HSE06-D3(BJ) against r²SCAN+rVV10": {"on_each_member's_sign": {"agree": 3, "disagree": 0}, "on_each_pair's_order": {"agree": 3, "disagree": 0}, "mean_difference": 0.21, "mean_absolute_difference_as_percent_of_the_mean_size": 27.5, "mean_absolute_difference_in_changes_between_members_as_percent_of_their_mean_size": 13.5}, "rev-vdW-DF2 against r²SCAN+rVV10": {"on_each_member's_sign": {"agree": 3, "disagree": 0}, "on_each_pair's_order": {"agree": 3, "disagree": 0}, "mean_difference": 0.137, "mean_absolute_difference_as_percent_of_the_mean_size": 17.9, "mean_absolute_difference_in_changes_between_members_as_percent_of_their_mean_size": 25.0}, "ωB97M-V against r²SCAN+rVV10": {"on_each_member's_sign": {"agree": 3, "disagree": 0}, "on_each_pair's_order": {"agree": 3, "disagree": 0}, "mean_difference": 0.33, "mean_absolute_difference_as_percent_of_the_mean_size": 43.2, "mean_absolute_difference_in_changes_between_members_as_percent_of_their_mean_size": 55.8}, "RPBE against r²SCAN+rVV10": {"on_each_member's_sign": {"agree": 1, "disagree": 2}, "on_each_pair's_order": {"agree": 2, "disagree": 1}, "mean_difference": 0.843, "mean_absolute_difference_as_percent_of_the_mean_size": 110.5, "mean_absolute_difference_in_changes_between_members_as_percent_of_their_mean_size": 76.9}}}, {"quantity": "the adsorption energy, in eV", "methods_and_checks": ["Plane-wave PAW DFT on slabs in the DFT code, with no zero-point terms. A learned potential proposed the structures, r²SCAN+rVV10 converged them, and any other method is a single point on those. This sort of step missed our check against measurements. Against 4 measured apparent activation energies, of silanes with silica's OH and of water with Al–CH₃, with zero-point terms added, r²SCAN+rVV10 was off by 0.27 eV on average (31% of their mean size), and too low in 2. On the same structures the error was 0.26 eV (30%) in HSE06-D3(BJ), 0.28 eV (33%) in rev-vdW-DF2, 0.48 eV (56%) in RPBE. Of 5 differences over 0.3 eV between those cases, r²SCAN+rVV10 had the right sign in 3, and was off by 0.45 eV (55%) on average. One reference was measured in supercritical CO₂, and one is our slope through two measured rates. No barrier of a metal precursor, or on a nitride, was checked. As a rough test of energies, one molecule's ligand exchanges in r²SCAN+rVV10 released this share of a whole cycle's measured heat, which includes the film's condensation: 72% for Al₂O₃. RPBE has no dispersion term, so can put a state that dispersion binds, as it does a large adsorbed molecule, far too high. The methods' agreement is therefore also counted without it."], "members": [{"member": "Cp", "note": "Its own record lists a doubt.", "r²SCAN+rVV10": -1.78, "HSE06-D3(BJ)": -1.67, "rev-vdW-DF2": -1.56, "RPBE": -0.77, "ωB97M-V": -1.67}, {"member": "EtCp", "r²SCAN+rVV10": -1.79, "HSE06-D3(BJ)": -1.67, "rev-vdW-DF2": -1.56, "RPBE": -0.72, "ωB97M-V": -1.68}, {"member": "iPr-amd", "note": "Its own record lists a doubt.", "r²SCAN+rVV10": -1.38, "HSE06-D3(BJ)": -1.25, "rev-vdW-DF2": -1.14, "RPBE": -0.42, "ωB97M-V": -1.38}], "agreement": {"margin": 0.03, "all methods but RPBE": {"on_each_member's_sign": {"agree": 3, "disagree": 0}, "on_each_pair's_order": {"agree": 2, "disagree": 0, "too_close_to_tell": 1}}, "all methods": {"on_each_member's_sign": {"agree": 3, "disagree": 0}, "on_each_pair's_order": {"agree": 2, "disagree": 0, "too_close_to_tell": 1}}, "HSE06-D3(BJ) against r²SCAN+rVV10": {"on_each_member's_sign": {"agree": 3, "disagree": 0}, "on_each_pair's_order": {"agree": 2, "disagree": 0, "too_close_to_tell": 1}, "mean_difference": 0.12, "mean_absolute_difference_as_percent_of_the_mean_size": 7.3, "mean_absolute_difference_in_changes_between_members_as_percent_of_their_mean_size": 4.9}, "rev-vdW-DF2 against r²SCAN+rVV10": {"on_each_member's_sign": {"agree": 3, "disagree": 0}, "on_each_pair's_order": {"agree": 2, "disagree": 0, "too_close_to_tell": 1}, "mean_difference": 0.23, "mean_absolute_difference_as_percent_of_the_mean_size": 13.9, "mean_absolute_difference_in_changes_between_members_as_percent_of_their_mean_size": 4.9}, "ωB97M-V against r²SCAN+rVV10": {"on_each_member's_sign": {"agree": 3, "disagree": 0}, "on_each_pair's_order": {"agree": 2, "disagree": 0, "too_close_to_tell": 1}, "mean_difference": 0.0733, "mean_absolute_difference_as_percent_of_the_mean_size": 4.4, "mean_absolute_difference_in_changes_between_members_as_percent_of_their_mean_size": 26.8}, "RPBE against r²SCAN+rVV10": {"on_each_member's_sign": {"agree": 3, "disagree": 0}, "on_each_pair's_order": {"agree": 2, "disagree": 0, "too_close_to_tell": 1}, "mean_difference": 1.01, "mean_absolute_difference_as_percent_of_the_mean_size": 61.4, "mean_absolute_difference_in_changes_between_members_as_percent_of_their_mean_size": 26.8}}}, {"quantity": "the reaction energy, in eV", "methods_and_checks": ["Plane-wave PAW DFT on slabs in the DFT code, with no zero-point terms. A learned potential proposed the structures, r²SCAN+rVV10 converged them, and any other method is a single point on those. This sort of step missed our check against measurements. Against 4 measured apparent activation energies, of silanes with silica's OH and of water with Al–CH₃, with zero-point terms added, r²SCAN+rVV10 was off by 0.27 eV on average (31% of their mean size), and too low in 2. On the same structures the error was 0.26 eV (30%) in HSE06-D3(BJ), 0.28 eV (33%) in rev-vdW-DF2, 0.48 eV (56%) in RPBE. Of 5 differences over 0.3 eV between those cases, r²SCAN+rVV10 had the right sign in 3, and was off by 0.45 eV (55%) on average. One reference was measured in supercritical CO₂, and one is our slope through two measured rates. No barrier of a metal precursor, or on a nitride, was checked. As a rough test of energies, one molecule's ligand exchanges in r²SCAN+rVV10 released this share of a whole cycle's measured heat, which includes the film's condensation: 72% for Al₂O₃. RPBE has no dispersion term, so can put a state that dispersion binds, as it does a large adsorbed molecule, far too high. The methods' agreement is therefore also counted without it."], "members": [{"member": "Cp", "note": "Its own record lists a doubt.", "r²SCAN+rVV10": 0.01, "HSE06-D3(BJ)": 0.08, "rev-vdW-DF2": -0.05, "RPBE": -0.2, "ωB97M-V": 0.09}, {"member": "EtCp", "r²SCAN+rVV10": 0.1, "HSE06-D3(BJ)": 0.19, "rev-vdW-DF2": 0.06, "RPBE": -0.36, "ωB97M-V": 0.2}, {"member": "iPr-amd", "note": "Its own record lists a doubt.", "r²SCAN+rVV10": 0.5, "HSE06-D3(BJ)": 0.58, "rev-vdW-DF2": 0.42, "RPBE": -0.26, "ωB97M-V": 0.55}], "agreement": {"margin": 0.03, "all methods but RPBE": {"on_each_member's_sign": {"agree": 2, "disagree": 1}, "on_each_pair's_order": {"agree": 3, "disagree": 0}}, "all methods": {"on_each_member's_sign": {"agree": 0, "disagree": 3}, "on_each_pair's_order": {"agree": 1, "disagree": 2}}, "HSE06-D3(BJ) against r²SCAN+rVV10": {"on_each_member's_sign": {"agree": 2, "disagree": 0, "too_close_to_tell": 1}, "on_each_pair's_order": {"agree": 3, "disagree": 0}, "mean_difference": 0.08, "mean_absolute_difference_as_percent_of_the_mean_size": 39.3, "mean_absolute_difference_in_changes_between_members_as_percent_of_their_mean_size": 4.1}, "rev-vdW-DF2 against r²SCAN+rVV10": {"on_each_member's_sign": {"agree": 2, "disagree": 0, "too_close_to_tell": 1}, "on_each_pair's_order": {"agree": 3, "disagree": 0}, "mean_difference": -0.06, "mean_absolute_difference_as_percent_of_the_mean_size": 29.5, "mean_absolute_difference_in_changes_between_members_as_percent_of_their_mean_size": 8.2}, "ωB97M-V against r²SCAN+rVV10": {"on_each_member's_sign": {"agree": 2, "disagree": 0, "too_close_to_tell": 1}, "on_each_pair's_order": {"agree": 3, "disagree": 0}, "mean_difference": 0.0767, "mean_absolute_difference_as_percent_of_the_mean_size": 37.7, "mean_absolute_difference_in_changes_between_members_as_percent_of_their_mean_size": 10.2}, "RPBE against r²SCAN+rVV10": {"on_each_member's_sign": {"agree": 0, "disagree": 2, "too_close_to_tell": 1}, "on_each_pair's_order": {"agree": 1, "disagree": 2}, "mean_difference": -0.477, "mean_absolute_difference_as_percent_of_the_mean_size": 234.4, "mean_absolute_difference_in_changes_between_members_as_percent_of_their_mean_size": 112.2}}}]}